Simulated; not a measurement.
{"property": "formation energy and charge levels of a defect in a 2D semiconductor or insulator", "host": "monolayer ZrS₂ (1T)", "formula": "ZrS2", "defect": "N on a site of S", "symbol": "N_S", "series": ["Atoms on a site of S, in monolayer ZrS₂, with what is put in changing", "Monolayers with N on the site of an anion, with the host changing"], "method": "Plane-wave PAW DFT in our DFT code, on a free-standing monolayer that repeats only in its plane, with no symmetry and no vibrations. r²SCAN+rVV10 made 63 rough relaxations in a cell of 36 sites at one k-point, from different sites, remade bonds, random moves and net spins, and from the lowest neutral shapes among 120 relaxations in the learned potential PET-MAD and in another. r²SCAN+rVV10 relaxed the lowest few at each charge in the main cell of 108 sites at Γ, and HSE06, which has no dispersion here, relaxed the lowest few of those, and each charge's shape at the next. r²SCAN+rVV10 also tried HSE06's lowest. rev-vdW-DF2 relaxed only r²SCAN+rVV10's lowest, or failing that HSE06's. Each of these three functionals has its own lattice, which is held. Forces were brought under 0.025 eV/Å. The charges from −2 to +2 were tried. The screened hybrid is a single point on HSE06's structure. It is r²SCAN with a share of exact exchange that follows the sheet's calculated screening, from 9% at short range to 100% at long range. Spin–orbit coupling is only in the values that name it, which are single points with any moment along the normal. Each listed charge's lowest state in the main cell was tested by our DFT code's search for lower electronic states. A charged cell is corrected to a lone defect by our own form of the dielectric-slab correction (after Komsa and others, Phys. Rev. X 4, 031044), with r²SCAN+rVV10's static polarisabilities and the far atoms' potentials.", "lab_check_and_known_error": "This kind missed its lab check for levels, sites and ionisation energies, and passed it for the type of doping. The levels were measured by tunnelling in Mo and W dichalcogenides on substrates, while these sheets are free, and are themselves uncertain by 0.1 to 0.35 eV. With spin–orbit shifts added, HSE06's one-electron levels missed 21 measured depths by 0.30 eV on average (14% of the gap, against a mark of 10%), mostly by being shallower, and ordered 87% of clearly different pairs rightly. Its charge transition levels missed 12 by 0.29 eV (15%), the screened hybrid's by 0.27 (14%), and both ordered only 55% rightly. HSE06 had the measured type of doping in 24 of 26 cases, and the site, shape or spin in 10 of 14, some of them measured on thicker crystals, and two hosts' ionisation energies missed by 3% on average. Before doubtful measurements were set aside those were 25 of 29, 10 of 15 and, for three hosts, 6%. No formation energy was checked against a measurement. In r²SCAN+rVV10, and mostly in Mo and W dichalcogenides, a cell about twice as large moved formation energies and levels by 0.02 eV on average (under 1% of the mean energy or gap), though a shallow carrier's can move by 0.2. In that functional VASP repeated 49 formation energies to 0.02 eV on average (0.7% of their mean size), and 99 levels to under 0.01 eV (0.3% of the gap). In 59 cases from across this kind, a search with three times the starts found an HSE06 state that was over 0.1 eV lower (4% of a typical gap) at 10 of 195 charges, by up to 0.85 eV, though at none in a Mo or W dichalcogenide.", "definitions": "A defect counts as named while its guests stay near their sites and no other atom leaves its own by most of a bond. Other defects of the same atoms, such as swaps, weren't searched in full. Charge transition levels are thermodynamic, between the lowest shapes and spins found at each charge, and include the weakly screened energy of charging a sheet in vacuum. Of the band gaps, only the screened hybrid's and G₀W₀'s have that energy too, so a level just beyond another method's edge (a negative depth) can be inside a free sheet's gap. The screened hybrid's depths can be a few tenths of an eV too large, as its gap is mostly wider than G₀W₀'s and lacks spin–orbit coupling. A substrate or a dielectric would narrow the gap, and make donors and acceptors shallower. A carrier spreads over the cell if its mean weight on the outer half of the atoms is over 60% of that on all. A charge that is only such a carrier isn't counted, and a method that doesn't hold a charge has no value for its levels. A defect that is positive at mid-gap acts as a donor, and one that is negative as an acceptor, while a neutral one may still be a deep trap. There two charges are given where a level lies within 0.1 eV, and a neutral defect's spread carrier counts as given up. The screening length is 2π times the in-plane polarisability. One-electron levels are Kohn–Sham eigenvalues above that method's valence band, aligned by the far atoms with no charge correction. They're among the ten bands on either side of the last filled one, less those that spread over the cell. Without spin or spin–orbit coupling each holds two electrons. HSE06's solid reservoirs have r²SCAN+rVV10's cells, which are scaled to its own minimum unless they hold layers, chains or molecules. In a limit that is rich in one of the host's elements, the monolayer sets the other's, and no further compound is considered. A method in which the monolayer is unstable against its elements has no such limits. Heights count from the bent sheet, and nearest atoms are in Å from the defect's middle, with z along the normal. Moments are Hirshfeld's. A small v is a vacancy.", "notes": ["At the charge -2, r²SCAN+rVV10 didn't hold a further electron at the defect.", "In the screened hybrid the charge +2 is stable over less than 0.15 eV, which is within the method's error."], "host_values": {"lattice_constants_Å": {"HSE06": [3.678], "r²SCAN+rVV10": [3.678], "rev-vdW-DF2": [3.664]}, "bonds_in_HSE06_Å": {"Zr–S": [2.56]}, "band_gap_eV": {"HSE06": 2.05, "screened hybrid": 2.86, "r²SCAN+rVV10": 1.54, "rev-vdW-DF2": 1.14, "r²SCAN+rVV10 with spin–orbit coupling": 1.49, "G₀W₀ from r²SCAN, on HSE06's structure": 2.77}, "valence_band_from_the_vacuum_eV": {"HSE06": -7.11, "screened hybrid": -7.51, "r²SCAN+rVV10": -6.8, "rev-vdW-DF2": -6.59, "r²SCAN+rVV10 with spin–orbit coupling": -6.76}, "static_screening_length_in_r²SCAN+rVV10_Å": 122.3, "carriers_trapped_by_the_perfect_sheet": {"about": "In the same cells and methods, the sheet with no defect was searched for a pair of holes or of electrons that traps itself, from joined atoms and broken bonds, and in HSE06 for a single carrier, from a few distortions. A positive depth means that they are lower trapped than in the band, and a negative one that the state is metastable. No barrier to trapping was calculated, and none of this was checked against a measurement.", "states": [{"carriers": "two holes", "structure_in_HSE06": "Of the host's atoms, these have drawn together: S–S from 3.68 to 2.08 Å. Of the host's atoms, these have drawn apart: S–Zr from 2.56 to 3.67 Å (×2). The sheet bends by 0.3 Å across the cell.", "transition": "(+2/0)", "above_the_valence_band_eV": {"HSE06": -0.04, "screened hybrid": 0.24, "r²SCAN+rVV10": -0.44}}]}, "formation_energy_eV_per_formula_unit": {"HSE06": -5.29, "r²SCAN+rVV10": -5.19, "rev-vdW-DF2": -4.7}}, "formation_energy_when_neutral_eV": {"caution": "Some of these results are doubtful; see the notes after them.", "from N₂ gas and α-S": {"HSE06": 2.25, "r²SCAN+rVV10": 1.77, "rev-vdW-DF2": 1.43}, "on the two limits": "They are lower bounds, since a guest's own compounds with the host's elements may form first, which can raise them by several eV.", "Zr-rich, with N from N₂ gas": {"HSE06": -0.4, "r²SCAN+rVV10": -0.82, "rev-vdW-DF2": -0.92}, "S-rich, with N from N₂ gas": {"HSE06": 2.25, "r²SCAN+rVV10": 1.77, "rev-vdW-DF2": 1.43}, "notes_on_the_results": {"caution": ["A carrier spreads over the cell, so this value depends on the cell's size. In r²SCAN+rVV10 it moves by +0.20 eV from Γ to the zone's boundary."]}}, "charge_with_the_Fermi_level_at_mid_gap": {"HSE06": "-1", "screened hybrid": "-1", "r²SCAN+rVV10": "-1", "rev-vdW-DF2": "-1"}, "charges_stable_within_the_gap": {"HSE06": [1, -1], "screened hybrid": [2, 1, -1]}, "charge_transition_levels": [{"transition": "(+2/+1)", "from_the_vacuum_eV": {"HSE06": -7.15, "screened hybrid": -7.15, "r²SCAN+rVV10": -7.11, "rev-vdW-DF2": -7.17, "r²SCAN+rVV10 with spin–orbit coupling": -7.1}, "above_the_valence_band_eV": {"HSE06": -0.04, "screened hybrid": 0.36, "r²SCAN+rVV10": -0.31, "rev-vdW-DF2": -0.58, "r²SCAN+rVV10 with spin–orbit coupling": -0.35}, "below_the_conduction_band_eV": {"HSE06": 2.09, "screened hybrid": 2.5, "r²SCAN+rVV10": 1.84, "rev-vdW-DF2": 1.72, "r²SCAN+rVV10 with spin–orbit coupling": 1.84}, "notes_on_the_results": {"caution": ["In HSE06 and the screened hybrid the perfect sheet's own level for trapped holes is deeper than this one or within 0.2 eV of it, so in this step the defect holds them little better, if at all."]}}, {"transition": "(+1/0)", "caution": "Some of these results are doubtful; see the notes after them.", "from_the_vacuum_eV": {"HSE06": -6.57, "screened hybrid": -6.79, "r²SCAN+rVV10": -7.03, "rev-vdW-DF2": -7.16, "r²SCAN+rVV10 with spin–orbit coupling": -7.07}, "above_the_valence_band_eV": {"HSE06": 0.54, "screened hybrid": 0.72, "r²SCAN+rVV10": -0.23, "rev-vdW-DF2": -0.56, "r²SCAN+rVV10 with spin–orbit coupling": -0.31}, "below_the_conduction_band_eV": {"HSE06": 1.51, "screened hybrid": 2.14, "r²SCAN+rVV10": 1.76, "rev-vdW-DF2": 1.7, "r²SCAN+rVV10 with spin–orbit coupling": 1.8}, "notes_on_the_results": {"caution": ["A carrier spreads over the cell at one of the two charges, so this value depends on the cell's size. In r²SCAN+rVV10 it moves by +0.14 eV from Γ to the zone's boundary. In HSE06 the charge 0 is never the lowest (negative U)."]}}, {"transition": "(0/-1)", "caution": "Some of these results are doubtful; see the notes after them.", "from_the_vacuum_eV": {"HSE06": -6.89, "screened hybrid": -6.9, "r²SCAN+rVV10": -6.62, "rev-vdW-DF2": -6.42, "r²SCAN+rVV10 with spin–orbit coupling": -6.58}, "above_the_valence_band_eV": {"HSE06": 0.21, "screened hybrid": 0.61, "r²SCAN+rVV10": 0.18, "rev-vdW-DF2": 0.18, "r²SCAN+rVV10 with spin–orbit coupling": 0.18}, "below_the_conduction_band_eV": {"HSE06": 1.84, "screened hybrid": 2.25, "r²SCAN+rVV10": 1.35, "rev-vdW-DF2": 0.96, "r²SCAN+rVV10 with spin–orbit coupling": 1.32}, "notes_on_the_results": {"caution": ["A carrier spreads over the cell, so this is a shallow, band-like level whose depth is mostly set by the cell's size, above all in the screened hybrid. In r²SCAN+rVV10 it moves by -0.17 eV from Γ to the zone's boundary. In HSE06 the charge 0 is never the lowest (negative U)."]}}, {"transition": "(+1/-1)", "from_the_vacuum_eV": {"HSE06": -6.73, "screened hybrid": -6.84, "r²SCAN+rVV10": -6.82, "rev-vdW-DF2": -6.79, "r²SCAN+rVV10 with spin–orbit coupling": -6.82}, "above_the_valence_band_eV": {"HSE06": 0.38, "screened hybrid": 0.66, "r²SCAN+rVV10": -0.02, "rev-vdW-DF2": -0.19, "r²SCAN+rVV10 with spin–orbit coupling": -0.07}, "below_the_conduction_band_eV": {"HSE06": 1.68, "screened hybrid": 2.19, "r²SCAN+rVV10": 1.56, "rev-vdW-DF2": 1.33, "r²SCAN+rVV10 with spin–orbit coupling": 1.56}}], "agreement_of_the_methods": "HSE06, r²SCAN+rVV10 and rev-vdW-DF2 agree on the sign of the formation energy from the elements, and span 0.82 eV, or 36% of the largest. HSE06, screened hybrid, r²SCAN+rVV10 and rev-vdW-DF2 agree on its charge at mid-gap. From the vacuum, the 4 functionals' (+2/+1) levels span 0.06 eV, or 3% of HSE06's gap. From the vacuum, the 4 functionals' (+1/0) levels span 0.59 eV, or 29% of HSE06's gap. From the vacuum, the 4 functionals' (0/-1) levels span 0.48 eV, or 23% of HSE06's gap. From the vacuum, the 4 functionals' (+1/-1) levels span 0.11 eV, or 5% of HSE06's gap.", "states": [{"charge": 2, "method": "HSE06", "net_spin_μB": 1, "structure": "One N lies 1.56 Å inwards and 1.13 Å sideways from a site of S, with 1 S at 1.67 Å and 2 Zr at 2.12 Å. From it, that site's other neighbours are 1 Zr at 3.55 Å. The sheet bends by 0.2 Å across the cell.", "largest_moments_μB": ["N 0.47", "S 0.30"], "Bader_charges_e": ["N -1.31"], "one_electron_levels_in_the_gap_eV": {"HSE06": ["1.37: down, empty, 47% on S, 31% on N, 22% on Zr"], "r²SCAN+rVV10 with spin–orbit coupling": ["0.70: empty"]}, "charge_correction_eV": 1.79, "nearest_atoms": ["N -0.49 -0.28 -0.25", "S -1.36 -0.78 -1.59", "Zr 0.59 -2.11 -0.21", "Zr -1.53 1.56 -0.21", "Zr 2.57 1.49 -0.52", "S 2.31 -0.82 -1.60", "S 0.44 2.41 -1.59", "S -1.26 -2.88 1.37", "S -3.13 0.35 1.37", "Zr -3.31 -1.91 0.17", "S 4.04 0.35 1.17", "S 2.32 3.33 1.17", "S -1.33 3.48 1.31", "S 2.35 -2.89 1.31"]}, {"charge": 1, "method": "HSE06", "net_spin_μB": 0, "structure": "One N lies 0.05 Å from the sheet's middle plane, with 1 S at 1.76 Å and 3 Zr at 2.10 (×2) and 2.30 Å. A site of S is empty, and around it Zr–Zr is 4.08 and 4.17 (×2) Å, against 3.68 Å in the perfect sheet. The sheet bends by 0.2 Å across the cell.", "Bader_charges_e": ["N -1.44"], "one_electron_levels_in_the_gap_eV": {"HSE06": [], "r²SCAN+rVV10 with spin–orbit coupling": []}, "charge_correction_eV": 0.47, "nearest_atoms": ["N -0.73 -0.42 -0.16", "S -1.24 -0.70 -1.83", "Zr 0.72 -1.94 -0.22", "Zr -1.33 1.59 -0.23", "Zr -2.71 -1.57 0.04", "S -1.01 -2.92 1.41", "S -3.03 0.59 1.41", "Zr 2.83 1.64 -0.44", "S 2.48 -0.64 -1.52", "S 0.69 2.47 -1.52", "S 4.30 0.49 1.23", "S 2.57 3.49 1.23", "S -1.11 3.55 1.30", "S 2.52 -2.73 1.31"], "next_states_found": [{"higher_by_eV": {"HSE06": 0.15}, "net_spin_μB": 0, "structure": "One N lies 1.37 Å inwards and 0.56 Å sideways from a site of S, with 1 S at 1.80 Å and 3 Zr at 2.10 (×2) and 2.60 Å. The sheet bends by 0.2 Å across the cell."}, {"higher_by_eV": {"HSE06": 0.15}, "net_spin_μB": 0, "structure": "One N lies 1.35 Å inwards and 0.89 Å sideways from a site of S, with 1 S at 1.78 Å and 2 Zr at 2.04 Å. From it, that site's other neighbours are 1 Zr at 3.18 Å. The sheet bends by 0.2 Å across the cell."}]}, {"charge": 0, "method": "HSE06", "net_spin_μB": 1, "structure": "One N lies 0.74 Å inwards from a site of S, with 3 Zr at 2.04 Å.", "Bader_charges_e": ["N -1.59"], "holes_spread_over_the_cell": 1, "one_electron_levels_in_the_gap_eV": {"HSE06": [], "r²SCAN+rVV10 with spin–orbit coupling": []}, "nearest_atoms": ["N 0.00 0.00 0.61", "Zr 0.00 -1.93 -0.06", "Zr -1.67 0.96 -0.06", "Zr 1.67 0.97 -0.06", "S 1.91 -1.11 -1.58", "S 0.00 2.21 -1.58", "S -1.91 -1.11 -1.58", "S 3.62 0.00 1.36", "S -3.62 0.00 1.37", "S 1.81 -3.14 1.36", "S -1.82 3.14 1.36", "S -1.81 -3.15 1.36", "S 1.82 3.14 1.36"], "next_states_found": [{"higher_by_eV": {"HSE06": 1.27}, "net_spin_μB": 1, "structure": "One N lies in the sheet's middle plane, with 1 S at 1.76 Å and 3 Zr at 2.10 (×2) and 2.30 Å. A site of S is empty, and around it Zr–Zr is 4.09 and 4.17 (×2) Å, against 3.68 Å in the perfect sheet. The sheet bends by 0.1 Å across the cell."}]}, {"charge": -1, "method": "HSE06", "net_spin_μB": 0, "structure": "One N lies 0.74 Å inwards from a site of S, with 3 Zr at 2.04 Å.", "Bader_charges_e": ["N -1.60"], "one_electron_levels_in_the_gap_eV": {"HSE06": [], "r²SCAN+rVV10 with spin–orbit coupling": []}, "charge_correction_eV": 0.44, "nearest_atoms": ["N 0.00 0.00 0.61", "Zr 0.00 -1.92 -0.08", "Zr -1.67 0.97 -0.06", "Zr 1.67 0.97 -0.06", "S 0.00 2.22 -1.57", "S -1.91 -1.10 -1.59", "S 1.91 -1.10 -1.59", "S -1.82 3.13 1.37", "S 1.82 3.13 1.37", "S 3.62 0.00 1.36", "S -3.62 0.00 1.36", "S 1.81 -3.14 1.35", "S -1.81 -3.14 1.35"]}], "lowest_neutral_shapes_of_the_search": [{"method": "r²SCAN+rVV10, roughly, in the small cell", "above_the_lowest_eV": 0.0, "net_spin_μB": 1, "structure": "One N lies 0.73 Å inwards from a site of S, with 3 Zr at 2.06 Å."}, {"method": "r²SCAN+rVV10, roughly, in the small cell", "above_the_lowest_eV": 1.65, "net_spin_μB": 1, "structure": "One N lies 0.54 Å from the sheet's middle plane, bridging two atoms, with 3 Zr at 2.02 (×2) and 2.40 Å. A site of S is empty, and around it Zr–Zr is 3.81 and 4.06 (×2) Å, against 3.68 Å in the perfect sheet."}, {"method": "r²SCAN+rVV10, roughly, in the small cell", "above_the_lowest_eV": 2.27, "net_spin_μB": 1, "structure": "One S lies 0.23 Å outwards and 1.05 Å sideways from a site of S, with 1 N at 1.73 Å and 2 Zr at 2.53 and 2.70 Å. From it, that site's other neighbours are 1 Zr at 3.90 Å. One N lies 0.30 Å inwards and 1.10 Å sideways from a site of S, with 1 S at 1.73 Å and 2 Zr at 2.08 and 2.13 Å. From it, that site's other neighbours are 1 Zr at 3.76 Å. Those two sites are 3.68 Å apart, in one plane of atoms."}], "run_times": ["r²SCAN+rVV10 single point in our DFT code (36 atoms): 11 s on 4 vCPUs (AMD EPYC).", "r²SCAN+rVV10 rough relaxations of the search, up to eight in turn, in our DFT code, 14 runs (36 atoms): 31 to 1,097 s each on 4 vCPUs (AMD EPYC, Intel Xeon).", "relaxations with a learned potential, and not DFT (36 atoms): 10 s on one shared H100.", "relaxations with the learned potential PET-MAD, and not DFT (36 atoms): 69 s on 16 vCPUs (AMD EPYC).", "r²SCAN+rVV10 single point in our DFT code, 6 runs (108 atoms): 38 to 207 s each on 16 vCPUs (AMD EPYC, Intel Xeon).", "r²SCAN+rVV10 relaxation in our DFT code, 8 runs (108 atoms): 82 to 432 s each on 16 vCPUs (AMD EPYC, Intel Xeon).", "HSE06 single point in our DFT code (108 atoms): 15 s on one H200.", "HSE06 relaxation in our DFT code, 4 runs (108 atoms): 284 to 565 s each on 16 vCPUs (AMD EPYC, Intel Xeon).", "HSE06 relaxation in our DFT code, 5 runs (108 atoms): 14 to 31 s each on one H200.", "HSE06 relaxation in our DFT code (108 atoms): 32 s on one H100.", "HSE06 search for a lower electronic state in our DFT code (108 atoms): 670 s on 32 vCPUs (AMD EPYC).", "r²SCAN+rVV10 search for a lower electronic state in our DFT code, 4 runs (108 atoms): 202 to 297 s each on 16 vCPUs (AMD EPYC, Intel Xeon).", "screened hybrid single point in our DFT code (108 atoms): 37 s on one H200.", "screened hybrid single point with a search for a lower electronic state in our DFT code (108 atoms): 1,421 s on 32 vCPUs (AMD EPYC).", "rev-vdW-DF2 single point in our DFT code (108 atoms): 35 s on 16 vCPUs (AMD EPYC).", "rev-vdW-DF2 relaxation with a search for a lower electronic state in our DFT code, 4 runs (108 atoms): 59 to 251 s each on 16 vCPUs (AMD EPYC, Intel Xeon).", "r²SCAN+rVV10 spin–orbit single point in our DFT code (108 atoms): 15 s on one H200.", "r²SCAN+rVV10 spin–orbit single point with a search for a lower electronic state in our DFT code (108 atoms): 346 s on 32 vCPUs (AMD EPYC).", "HSE06 search for a lower electronic state in our DFT code, 3 runs (108 atoms): 41 to 70 s each on one H200.", "screened hybrid single point with a search for a lower electronic state in our DFT code, 3 runs (108 atoms): 47 to 180 s each on one H200.", "r²SCAN+rVV10 spin–orbit single point with a search for a lower electronic state in our DFT code, 3 runs (108 atoms): 17 to 47 s each on one H200."]}